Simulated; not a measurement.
{"formula": "PbTh(PO4)2", "space_group": "P-1", "property": "refractive index and optical absorption", "method": {"name": "r²SCAN by independent particles, moved to HSE06's gap, without excitons, local fields, phonons or spin–orbit coupling", "program": "dft", "known_error": "In our tests on 54 crystals with direct gaps over 1.2 eV, it missed the refractive index measured below the gap by 3% on average, while Abbe numbers were about a quarter too high, and absorption near the edge was often only half the measured."}, "notes": ["If p, d or f levels of Pb form a band edge, spin–orbit coupling mixes them, which can brighten a weak or forbidden transition, though not one that parity forbids.", "The onsets share the error of HSE06's gap. In our tests on 56 compounds of Tl, Pb or Bi, HSE06 without spin–orbit coupling missed the measured gap by 0.5 eV on average, and was usually too wide.", "Coordinates of k are in the reciprocal axes of the conventional cell.", "The remaining notes are on the crystal's structure and ground state.", "The gap in r²SCAN is typically 20 to 30% too narrow, by our tests.", "With spin–orbit coupling a gap in r²SCAN is usually too narrow, so it needn't be nearer the real one than the gap without."], "caution": "Some of these results are doubtful; see the notes after them.", "structure": {"cell": {"a": 6.528, "b": 6.783, "c": 7.109, "alpha": 88.03, "beta": 89.78, "gamma": 77.41}, "sites": [["Pb", "2i", 0.082, 0.2094, 0.159], ["Th", "2i", 0.3803, 0.2709, 0.673], ["P", "2i", 0.1174, 0.6936, 0.3451], ["P", "2i", 0.4052, 0.7969, 0.8253], ["O", "2i", 0.009, 0.3849, 0.8082], ["O", "2i", 0.0543, 0.2233, 0.5113], ["O", "2i", 0.2207, 0.9786, 0.8545], ["O", "2i", 0.2386, 0.8506, 0.2704], ["O", "2i", 0.2965, 0.5253, 0.4252], ["O", "2i", 0.3211, 0.6076, 0.7936], ["O", "2i", 0.441, 0.2392, 0.0079], ["O", "2i", 0.4824, 0.133, 0.351]], "relaxed_in": "r²SCAN", "starting_structure": "a guess, made by putting other elements into another crystal's structure, and relaxing or resizing it with learned potentials"}, "values": {"refractive_index_at_long_wavelengths": 1.87, "electronic_permittivity": 3.48, "refractive_index_at_589_nm": 1.89, "refractive_index_at_589_nm_by_polarisation": {"at 36° from c": 1.87, "at 38° from b": 1.88, "at 6° from a": 1.91}, "birefringence_at_long_wavelengths": 0.038, "birefringence_at_589_nm": 0.04, "abbe_number": 52, "onset_of_direct_absorption_at_1_per_μm_eV": 6.23, "onset_above_band_gap_eV": 0.15, "onset_of_direct_absorption_at_10_per_μm_eV": 6.49, "direct_absorption_at_589_nm_per_μm": 0, "efficiency_of_an_ideal_solar_cell_0.5_μm_thick_by_direct_absorption_percent": 0.0}, "ground_state": {"method": "r²SCAN", "program": "dft", "energy_above_hull_meV_per_atom": 0, "magnetic_order": "none"}, "notes_on_the_results": {"notes": ["Every transition is moved up by 1.39 eV, which makes the least direct gap 6.20 eV, as in HSE06. The band gap in HSE06 is 6.09 eV, and without phonons nothing is absorbed between the two.", "The transition across r²SCAN's least direct gap, at a point near k = (0.52, 0.34, 0.2), is weak: its Kane energy 2|p|²/m is 0.09 eV, as a mean over polarisations. That is summed over the 2 transitions within about 0.03 eV of the lowest. The first transition at that point whose mean Kane energy is 1 eV or more lies 1.31 eV higher.", "The polarisations' onsets lie close together: their spread, from where one reaches 1 per μm to where all do, is 0.07 eV.", "Up to 13 eV, the mean ε₂, smoothed by 0.1 eV, has a peak of 5.0 at 9.2 eV.", "Spin–orbit coupling, which is left out, narrows the least direct gap by 0.51 eV, and may move the onsets by as much."]}, "run_times": {"this_property": ["HSE06 single point with band energies (24 atoms, 3×3×3 k-mesh, bands at 10 k-points): 1.7 min on 16 vCPUs (Intel Xeon).", "r²SCAN single point with independent-particle optics (24 atoms, 60 k-points, 176 bands, k·p interpolation between the k-points): 25 s on 16 vCPUs (AMD EPYC).", "r²SCAN single point with independent-particle optics (24 atoms, 60 k-points, 1 k-point for the optics, 68 empty bands): 13 s on 16 vCPUs (AMD EPYC).", "Together these used 37 vCPU-minutes."]}}